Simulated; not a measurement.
{"formula": "Ba2YTaO6", "space_group": "Fm-3m", "property": "the electronic and static permittivities, Born charges and optical vibrations at Γ", "method": {"name": "the dielectric response, starting from the crystal as relaxed in revPBE", "program": "our DFT code", "run_in": "revPBE", "as_run": ["Our DFT code calculated the response to a field and the vibrations at Γ by perturbation theory in revPBE, for the relaxed crystal."], "by_quantity": ["birefringence: revPBE, of the electrons alone, at long wavelengths; in size", "refractive index: revPBE, of the electrons alone, at long wavelengths"], "in_general": "Perturbation theory gives the electronic permittivity and, except in most magnets, the Born charges. Where it can't take the ground state's functional, another stands in. Harmonic vibrations give the ions' part. Against measurements, r²SCAN's electronic permittivity was typically 5% off (HSE06's 2%), at worst 31% high or 66% low, and the top frequency 3%. Across 120 crystals, r²SCAN's static permittivity was typically 4% off below 20, and 21% above. Our DFT code gives the electrons' response and force constants. A repeat uses VASP. Our own scripts take slopes where runs give only forces or Berry phases, impose symmetry and sum rules, find the modes, and apply Gonze and Lee's formulas."}, "notes": ["Our DFT code calculated the response to a field and the vibrations at Γ by perturbation theory in revPBE, for the relaxed crystal."], "caution": "Some of these results are doubtful; see the notes after them.", "values": {"electronic_permittivity": 4.56, "static_permittivity": null, "refractive_index": 2.136, "birefringence": 0, "lowest_optical_vibration_at_Γ_in_cm⁻¹": -79, "highest_vibration_at_Γ_without_the_longitudinal_shift_in_cm⁻¹": 775, "highest_vibration_at_Γ_with_the_longitudinal_shift_in_cm⁻¹": 775}, "structure": {"cell": {"a": 8.564}, "sites": [["Ba", "8c", 0.25, 0.25, 0.25], ["Y", "4a", 0, 0, 0], ["Ta", "4b", 0.5, 0.5, 0.5], ["O", "24e", 0.2643, 0, 0]], "relaxed_in": "revPBE", "starting_structure": "a calculated one from the Materials Project"}, "notes_on_the_results": {"notes": ["Electronic permittivity ε∞, with the ions held: 4.56. Well below the gap and above the vibrations, the mean gives a refractive index of 2.136.", "Born charges in e, as means over directions: Ba +2.77, Y +4.72, Ta +6.63, O −2.81 (principal values −4.57, −1.94 and −1.94).", "The static permittivity is too unsure to count as a result. A vibration at Γ is imaginary, at 79i cm⁻¹, so in revPBE the crystal would distort, unless zero-point motion or heat holds it. The ions' response holds only at a minimum. Moving the atoms along the vibration at 79i cm⁻¹ would lower the space group to I4/m, R-3 or C2/m, or further, depending on how its components are combined. As calculated, the static permittivity would be 73.5.", "Optical vibrations at Γ, without the longitudinal shift, in cm⁻¹: 79i (×3), 68* (×3), 81 (×3), 180 (×3), 186* (×3), 248* (×3), 364 (×3), 493* (×3), 525 (×2), 775. Those marked * are infrared-active. The lowest one's kinetic energy is 100% O, and the highest one's 100% O. With the field that a long polar wave brings, the polar vibrations reach 652 cm⁻¹ at most, so the highest frequency is still the 775 of one that isn't polar."], "on_the_method": {"caveats": ["The static permittivity is too unsure to count as a result. A vibration at Γ is imaginary, at 79i cm⁻¹, so in revPBE the crystal would distort, unless zero-point motion or heat holds it."]}}, "run_times": {"this_calculation": ["Our DFT code, revPBE DFPT Γ-point phonons, permittivity and Born charges with their ground state (10 atoms, 4×4×4 k-mesh, 4×4×4 k-mesh for the density and further k-points of its own for the field's response): 34 s on 4 vCPUs (Intel Xeon)."]}}